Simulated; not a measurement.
{"formula": "CaGa2O4", "space_group": "Pna2_1", "property": "infrared spectrum", "method": {"name": "r²SCAN, from the harmonic vibrations at Γ and the Born charges", "program": "dft", "known_error": "In our tests of r²SCAN on 200 measured infrared and Raman lines of 41 crystals, half of the frequencies were within 1.6% and nine in ten within 7%, soft ones worst, but no intensity was compared with a measurement."}, "notes": ["By symmetry, the optical modes are 42A2, seen in Raman spectra alone; and 41A1 + 41B1 + 41B2, seen in both Raman and infrared spectra.", "Only a few kinds of bond are examined in naming a mode's motion, so it may also stretch others.", "The lines are at their harmonic, transverse frequencies. Stability away from Γ wasn't calculated. Intensities are areas, averaged over directions and for a mole of the formula as it's written. A relative one has the largest as 100, and is null where symmetry forbids the line. Brackets give the direction of the field that is absorbed. Only the main shares of the kinetic energy are given.", "The remaining notes are on the crystal's structure and ground state.", "The gap in r²SCAN is typically 20 to 30% too narrow, by our tests."], "caution": "Some of these results are doubtful; see the notes after them.", "values": {"infrared_active_lines": 123, "strongest_line_cm-1": 519, "its_intensity_km_per_mol": 356, "total_intensity_km_per_mol": 3965, "highest_polar_longitudinal_frequency_cm-1": 792, "lines": [{"frequency_cm-1": 57, "symmetry": "B1 (∥ a)", "relative_intensity": 1, "raman_active": true, "kinetic_energy": "Ga 55%, O 29%, Ca 17%"}, {"frequency_cm-1": 63, "symmetry": "A1 (∥ c)", "relative_intensity": 0, "raman_active": true, "kinetic_energy": "O 47%, Ga 45%"}, {"frequency_cm-1": 66, "symmetry": "A2", "relative_intensity": null, "raman_active": true, "kinetic_energy": "Ga 57%, O 37%"}, {"frequency_cm-1": 69, "symmetry": "B1 (∥ a)", "relative_intensity": 0, "raman_active": true, "kinetic_energy": "Ga 50%, O 42%"}, {"frequency_cm-1": 80, "symmetry": "B2 (∥ b)", "relative_intensity": 0, "raman_active": true, "kinetic_energy": "Ga 57%, O 27%, Ca 15%"}, {"frequency_cm-1": 81, "symmetry": "A1 (∥ c)", "relative_intensity": 2, "raman_active": true, "kinetic_energy": "Ga 53%, Ca 24%, O 23%"}, {"frequency_cm-1": 89, "symmetry": "A1 (∥ c)", "relative_intensity": 0, "raman_active": true, "kinetic_energy": "Ga 54%, O 27%, Ca 18%"}, {"frequency_cm-1": 90, "symmetry": "A2", "relative_intensity": null, "raman_active": true, "kinetic_energy": "Ga 55%, Ca 23%, O 22%"}, {"frequency_cm-1": 100, "symmetry": "B1 (∥ a)", "relative_intensity": 0, "raman_active": true, "kinetic_energy": "Ga 62%, O 36%"}, {"frequency_cm-1": 101, "symmetry": "B2 (∥ b)", "relative_intensity": 17, "raman_active": true, "kinetic_energy": "Ca 35%, O 34%, Ga 31%"}, {"frequency_cm-1": 103, "symmetry": "A1 (∥ c)", "relative_intensity": 2, "raman_active": true, "kinetic_energy": "Ga 53%, O 25%, Ca 22%"}, {"frequency_cm-1": 103, "symmetry": "A2", "relative_intensity": null, "raman_active": true, "kinetic_energy": "Ga 62%, O 25%"}, {"frequency_cm-1": 108, "symmetry": "B2 (∥ b)", "relative_intensity": 0, "raman_active": true, "kinetic_energy": "Ga 50%, Ca 28%, O 22%"}, {"frequency_cm-1": 110, "symmetry": "B1 (∥ a)", "relative_intensity": 4, "raman_active": true, "kinetic_energy": "Ga 68%, O 23%"}, {"frequency_cm-1": 111, "symmetry": "A2", "relative_intensity": null, "raman_active": true, "kinetic_energy": "Ga 60%, O 24%, Ca 16%"}, {"frequency_cm-1": 118, "symmetry": "A1 (∥ c)", "relative_intensity": 2, "raman_active": true, "kinetic_energy": "Ga 40%, Ca 31%, O 29%"}, {"frequency_cm-1": 119, "symmetry": "A2", "relative_intensity": null, "raman_active": true, "kinetic_energy": "Ga 47%, Ca 27%, O 26%"}, {"frequency_cm-1": 122, "symmetry": "B2 (∥ b)", "relative_intensity": 0, "raman_active": true, "kinetic_energy": "Ga 72%, O 19%"}, {"frequency_cm-1": 128, "symmetry": "B2 (∥ b)", "relative_intensity": 4, "raman_active": true, "kinetic_energy": "Ca 37%, Ga 36%, O 27%"}, {"frequency_cm-1": 128, "symmetry": "A2", "relative_intensity": null, "raman_active": true, "kinetic_energy": "Ga 52%, O 28%, Ca 20%"}, {"frequency_cm-1": 129, "symmetry": "B1 (∥ a)", "relative_intensity": 3, "raman_active": true, "kinetic_energy": "Ca 53%, Ga 30%, O 17%"}, {"frequency_cm-1": 135, "symmetry": "A1 (∥ c)", "relative_intensity": 0, "raman_active": true, "kinetic_energy": "Ga 48%, Ca 29%, O 24%"}, {"frequency_cm-1": 139, "symmetry": "B2 (∥ b)", "relative_intensity": 1, "raman_active": true, "kinetic_energy": "Ga 50%, O 29%, Ca 21%"}, {"frequency_cm-1": 140, "symmetry": "A2", "relative_intensity": null, "raman_active": true, "kinetic_energy": "Ga 44%, Ca 35%, O 21%"}, {"frequency_cm-1": 141, "symmetry": "B1 (∥ a)", "relative_intensity": 0, "raman_active": true, "kinetic_energy": "Ga 44%, Ca 40%, O 15%"}, {"frequency_cm-1": 145, "symmetry": "A2", "relative_intensity": null, "raman_active": true, "kinetic_energy": "Ga 51%, O 26%, Ca 24%"}, {"frequency_cm-1": 146, "symmetry": "A1 (∥ c)", "relative_intensity": 10, "raman_active": true, "kinetic_energy": "O 40%, Ga 35%, Ca 25%"}, {"frequency_cm-1": 147, "symmetry": "B2 (∥ b)", "relative_intensity": 4, "raman_active": true, "kinetic_energy": "Ga 37%, O 37%, Ca 26%"}, {"frequency_cm-1": 148, "symmetry": "A1 (∥ c)", "relative_intensity": 2, "raman_active": true, "kinetic_energy": "Ca 43%, Ga 40%, O 17%"}, {"frequency_cm-1": 149, "symmetry": "B1 (∥ a)", "relative_intensity": 2, "raman_active": true, "kinetic_energy": "Ga 50%, O 33%, Ca 17%"}, {"frequency_cm-1": 156, "symmetry": "B1 (∥ a)", "relative_intensity": 0, "raman_active": true, "kinetic_energy": "Ca 38%, Ga 31%, O 31%"}, {"frequency_cm-1": 156, "symmetry": "B2 (∥ b)", "relative_intensity": 0, "raman_active": true, "kinetic_energy": "Ga 46%, O 32%, Ca 21%"}, {"frequency_cm-1": 157, "symmetry": "B2 (∥ b)", "relative_intensity": 10, "raman_active": true, "kinetic_energy": "Ga 43%, O 40%, Ca 17%"}, {"frequency_cm-1": 163, "symmetry": "A2", "relative_intensity": null, "raman_active": true, "kinetic_energy": "Ca 46%, Ga 30%, O 24%"}, {"frequency_cm-1": 164, "symmetry": "B2 (∥ b)", "relative_intensity": 2, "raman_active": true, "kinetic_energy": "Ga 62%, O 25%"}, {"frequency_cm-1": 165, "symmetry": "B1 (∥ a)", "relative_intensity": 7, "raman_active": true, "kinetic_energy": "Ga 37%, Ca 35%, O 27%"}, {"frequency_cm-1": 166, "symmetry": "A1 (∥ c)", "relative_intensity": 0, "raman_active": true, "kinetic_energy": "Ga 48%, Ca 30%, O 22%"}, {"frequency_cm-1": 171, "symmetry": "A2", "relative_intensity": null, "raman_active": true, "kinetic_energy": "Ca 39%, Ga 34%, O 26%"}, {"frequency_cm-1": 176, "symmetry": "A1 (∥ c)", "relative_intensity": 1, "raman_active": true, "kinetic_energy": "O 43%, Ca 35%, Ga 22%"}, {"frequency_cm-1": 176, "symmetry": "B1 (∥ a)", "relative_intensity": 5, "raman_active": true, "kinetic_energy": "Ca 46%, Ga 27%, O 26%"}, {"frequency_cm-1": 180, "symmetry": "B2 (∥ b)", "relative_intensity": 3, "raman_active": true, "kinetic_energy": "Ca 50%, O 29%, Ga 20%"}, {"frequency_cm-1": 181, "symmetry": "A2", "relative_intensity": null, "raman_active": true, "kinetic_energy": "Ga 44%, O 41%, Ca 16%"}, {"frequency_cm-1": 186, "symmetry": "A2", "relative_intensity": null, "raman_active": true, "kinetic_energy": "Ca 40%, O 31%, Ga 29%"}, {"frequency_cm-1": 189, "symmetry": "B1 (∥ a)", "relative_intensity": 15, "raman_active": true, "kinetic_energy": "O 44%, Ca 28%, Ga 28%"}, {"frequency_cm-1": 190, "symmetry": "A1 (∥ c)", "relative_intensity": 18, "raman_active": true, "kinetic_energy": "Ca 50%, Ga 29%, O 21%"}, {"frequency_cm-1": 191, "symmetry": "A1 (∥ c)", "relative_intensity": 7, "raman_active": true, "kinetic_energy": "Ga 50%, O 34%, Ca 16%"}, {"frequency_cm-1": 194, "symmetry": "B2 (∥ b)", "relative_intensity": 1, "raman_active": true, "kinetic_energy": "Ga 37%, Ca 35%, O 28%"}, {"frequency_cm-1": 199, "symmetry": "B1 (∥ a)", "relative_intensity": 1, "raman_active": true, "kinetic_energy": "O 62%, Ga 31%"}, {"frequency_cm-1": 200, "symmetry": "A1 (∥ c)", "relative_intensity": 2, "raman_active": true, "kinetic_energy": "O 40%, Ca 30%, Ga 30%"}, {"frequency_cm-1": 202, "symmetry": "B2 (∥ b)", "relative_intensity": 0, "raman_active": true, "kinetic_energy": "Ga 42%, O 32%, Ca 26%"}, {"frequency_cm-1": 203, "symmetry": "A1 (∥ c)", "relative_intensity": 4, "raman_active": true, "kinetic_energy": "O 42%, Ga 38%, Ca 20%"}, {"frequency_cm-1": 205, "symmetry": "A2", "relative_intensity": null, "raman_active": true, "kinetic_energy": "O 46%, Ca 35%, Ga 18%"}, {"frequency_cm-1": 208, "symmetry": "A2", "relative_intensity": null, "raman_active": true, "kinetic_energy": "Ga 42%, Ca 30%, O 28%"}, {"frequency_cm-1": 209, "symmetry": "B2 (∥ b)", "relative_intensity": 24, "raman_active": true, "kinetic_energy": "Ca 40%, O 31%, Ga 28%"}, {"frequency_cm-1": 212, "symmetry": "A1 (∥ c)", "relative_intensity": 2, "raman_active": true, "kinetic_energy": "Ga 42%, O 40%, Ca 19%"}, {"frequency_cm-1": 214, "symmetry": "A2", "relative_intensity": null, "raman_active": true, "kinetic_energy": "O 54%, Ga 31%"}, {"frequency_cm-1": 220, "symmetry": "B1 (∥ a)", "relative_intensity": 7, "raman_active": true, "kinetic_energy": "Ga 38%, Ca 32%, O 31%"}, {"frequency_cm-1": 221, "symmetry": "A2", "relative_intensity": null, "raman_active": true, "kinetic_energy": "O 51%, Ga 36%"}, {"frequency_cm-1": 228, "symmetry": "B2 (∥ b)", "relative_intensity": 2, "raman_active": true, "kinetic_energy": "O 59%, Ga 31%"}, {"frequency_cm-1": 233, "symmetry": "B2 (∥ b)", "relative_intensity": 0, "raman_active": true, "kinetic_energy": "O 47%, Ga 33%, Ca 21%"}, {"frequency_cm-1": 233, "symmetry": "B1 (∥ a)", "relative_intensity": 4, "raman_active": true, "kinetic_energy": "O 63%, Ga 24%"}, {"frequency_cm-1": 235, "symmetry": "B1 (∥ a)", "relative_intensity": 0, "raman_active": true, "kinetic_energy": "O 54%, Ga 30%, Ca 16%"}, {"frequency_cm-1": 237, "symmetry": "A2", "relative_intensity": null, "raman_active": true, "kinetic_energy": "O 50%, Ga 31%, Ca 19%"}, {"frequency_cm-1": 238, "symmetry": "A1 (∥ c)", "relative_intensity": 11, "raman_active": true, "kinetic_energy": "O 54%, Ca 25%, Ga 20%"}, {"frequency_cm-1": 242, "symmetry": "B2 (∥ b)", "relative_intensity": 3, "raman_active": true, "kinetic_energy": "Ga 51%, O 33%, Ca 16%"}, {"frequency_cm-1": 243, "symmetry": "A2", "relative_intensity": null, "raman_active": true, "kinetic_energy": "O 47%, Ca 33%, Ga 20%"}, {"frequency_cm-1": 247, "symmetry": "A1 (∥ c)", "relative_intensity": 0, "raman_active": true, "kinetic_energy": "O 55%, Ga 32%"}, {"frequency_cm-1": 251, "symmetry": "A2", "relative_intensity": null, "raman_active": true, "kinetic_energy": "Ga 47%, O 34%, Ca 18%"}, {"frequency_cm-1": 252, "symmetry": "A1 (∥ c)", "relative_intensity": 35, "raman_active": true, "kinetic_energy": "O 50%, Ga 46%"}, {"frequency_cm-1": 253, "symmetry": "B2 (∥ b)", "relative_intensity": 0, "raman_active": true, "kinetic_energy": "O 48%, Ca 32%, Ga 20%"}, {"frequency_cm-1": 256, "symmetry": "B1 (∥ a)", "relative_intensity": 3, "raman_active": true, "kinetic_energy": "Ga 54%, O 30%, Ca 17%"}, {"frequency_cm-1": 260, "symmetry": "B1 (∥ a)", "relative_intensity": 0, "raman_active": true, "kinetic_energy": "Ca 37%, Ga 36%, O 27%"}, {"frequency_cm-1": 261, "symmetry": "A2", "relative_intensity": null, "raman_active": true, "kinetic_energy": "Ga 56%, O 29%"}, {"frequency_cm-1": 262, "symmetry": "B1 (∥ a)", "relative_intensity": 15, "raman_active": true, "kinetic_energy": "O 46%, Ga 37%, Ca 17%"}, {"frequency_cm-1": 268, "symmetry": "A2", "relative_intensity": null, "raman_active": true, "kinetic_energy": "O 51%, Ga 43%"}, {"frequency_cm-1": 270, "symmetry": "B1 (∥ a)", "relative_intensity": 0, "raman_active": true, "kinetic_energy": "O 48%, Ga 34%, Ca 18%"}, {"frequency_cm-1": 270, "symmetry": "A1 (∥ c)", "relative_intensity": 3, "raman_active": true, "kinetic_energy": "Ga 45%, O 38%, Ca 18%"}, {"frequency_cm-1": 274, "symmetry": "B1 (∥ a)", "relative_intensity": 11, "raman_active": true, "kinetic_energy": "Ga 61%, O 23%, Ca 16%"}, {"frequency_cm-1": 279, "symmetry": "B2 (∥ b)", "relative_intensity": 2, "raman_active": true, "kinetic_energy": "O 46%, Ga 39%"}, {"frequency_cm-1": 283, "symmetry": "A1 (∥ c)", "relative_intensity": 2, "raman_active": true, "kinetic_energy": "O 76%"}, {"frequency_cm-1": 283, "symmetry": "B2 (∥ b)", "relative_intensity": 16, "raman_active": true, "kinetic_energy": "O 57%, Ga 26%, Ca 16%"}, {"frequency_cm-1": 284, "symmetry": "B1 (∥ a)", "relative_intensity": 0, "raman_active": true, "kinetic_energy": "O 38%, Ca 34%, Ga 28%"}, {"frequency_cm-1": 286, "symmetry": "A2", "relative_intensity": null, "raman_active": true, "kinetic_energy": "O 60%, Ca 26%"}, {"frequency_cm-1": 290, "symmetry": "B2 (∥ b)", "relative_intensity": 3, "raman_active": true, "kinetic_energy": "O 57%, Ca 22%, Ga 20%"}, {"frequency_cm-1": 304, "symmetry": "A1 (∥ c)", "relative_intensity": 5, "raman_active": true, "kinetic_energy": "Ga 41%, O 35%, Ca 23%"}, {"frequency_cm-1": 306, "symmetry": "A2", "relative_intensity": null, "raman_active": true, "kinetic_energy": "O 38%, Ca 38%, Ga 23%"}, {"frequency_cm-1": 306, "symmetry": "B2 (∥ b)", "relative_intensity": 4, "raman_active": true, "kinetic_energy": "O 62%, Ga 20%, Ca 17%"}, {"frequency_cm-1": 309, "symmetry": "B1 (∥ a)", "relative_intensity": 5, "raman_active": true, "kinetic_energy": "O 60%, Ga 28%"}, {"frequency_cm-1": 314, "symmetry": "A1 (∥ c)", "relative_intensity": 0, "raman_active": true, "kinetic_energy": "O 40%, Ga 38%, Ca 22%"}, {"frequency_cm-1": 317, "symmetry": "B1 (∥ a)", "relative_intensity": 7, "raman_active": true, "kinetic_energy": "Ca 48%, O 28%, Ga 23%"}, {"frequency_cm-1": 331, "symmetry": "A2", "relative_intensity": null, "raman_active": true, "kinetic_energy": "O 52%, Ga 31%, Ca 17%"}, {"frequency_cm-1": 331, "symmetry": "A1 (∥ c)", "relative_intensity": 3, "raman_active": true, "kinetic_energy": "O 52%, Ca 31%, Ga 17%"}, {"frequency_cm-1": 340, "symmetry": "B2 (∥ b)", "relative_intensity": 4, "raman_active": true, "kinetic_energy": "O 48%, Ga 33%, Ca 19%"}, {"frequency_cm-1": 346, "symmetry": "B1 (∥ a)", "relative_intensity": 13, "raman_active": true, "kinetic_energy": "O 80%, Ga 15%"}, {"frequency_cm-1": 346, "symmetry": "A1 (∥ c)", "relative_intensity": 0, "raman_active": true, "kinetic_energy": "O 42%, Ga 36%, Ca 22%"}, {"frequency_cm-1": 350, "symmetry": "A2", "relative_intensity": null, "raman_active": true, "kinetic_energy": "O 73%"}, {"frequency_cm-1": 355, "symmetry": "B2 (∥ b)", "relative_intensity": 15, "raman_active": true, "kinetic_energy": "O 58%, Ga 28%"}, {"frequency_cm-1": 365, "symmetry": "B2 (∥ b)", "relative_intensity": 0, "raman_active": true, "kinetic_energy": "O 67%, Ga 20%"}, {"frequency_cm-1": 378, "symmetry": "B1 (∥ a)", "relative_intensity": 0, "raman_active": true, "kinetic_energy": "O 73%, Ga 21%"}, {"frequency_cm-1": 379, "symmetry": "A1 (∥ c)", "relative_intensity": 4, "raman_active": true, "kinetic_energy": "O 69%, Ga 25%"}, {"frequency_cm-1": 382, "symmetry": "A2", "relative_intensity": null, "raman_active": true, "kinetic_energy": "O 76%, Ga 19%"}, {"frequency_cm-1": 399, "symmetry": "A2", "relative_intensity": null, "raman_active": true, "kinetic_energy": "O 75%, Ga 22%"}, {"frequency_cm-1": 400, "symmetry": "B1 (∥ a)", "relative_intensity": 4, "raman_active": true, "kinetic_energy": "O 68%, Ga 30%"}, {"frequency_cm-1": 400, "symmetry": "A1 (∥ c)", "relative_intensity": 3, "raman_active": true, "kinetic_energy": "O 65%, Ga 31%"}, {"frequency_cm-1": 412, "symmetry": "B2 (∥ b)", "relative_intensity": 0, "raman_active": true, "kinetic_energy": "O 67%, Ga 26%"}, {"frequency_cm-1": 486, "symmetry": "A1 (∥ c)", "relative_intensity": 10, "raman_active": true, "kinetic_energy": "O 85%", "motion": "stretches Ga–O"}, {"frequency_cm-1": 487, "symmetry": "B1 (∥ a)", "relative_intensity": 19, "raman_active": true, "kinetic_energy": "O 86%", "motion": "stretches Ga–O"}, {"frequency_cm-1": 488, "symmetry": "A2", "relative_intensity": null, "raman_active": true, "kinetic_energy": "O 84%, Ga 16%", "motion": "stretches Ga–O"}, {"frequency_cm-1": 491, "symmetry": "B2 (∥ b)", "relative_intensity": 29, "raman_active": true, "kinetic_energy": "O 81%, Ga 17%", "motion": "stretches Ga–O"}, {"frequency_cm-1": 516, "symmetry": "B2 (∥ b)", "relative_intensity": 92, "raman_active": true, "kinetic_energy": "O 85%", "motion": "stretches Ga–O"}, {"frequency_cm-1": 519, "symmetry": "A1 (∥ c)", "relative_intensity": 17, "raman_active": true, "kinetic_energy": "O 83%, Ga 16%", "motion": "stretches Ga–O"}, {"frequency_cm-1": 519, "symmetry": "B1 (∥ a)", "relative_intensity": 100, "raman_active": true, "kinetic_energy": "O 84%", "motion": "stretches Ga–O"}, {"frequency_cm-1": 522, "symmetry": "B1 (∥ a)", "relative_intensity": 4, "raman_active": true, "kinetic_energy": "O 84%", "motion": "stretches Ga–O"}, {"frequency_cm-1": 536, "symmetry": "B2 (∥ b)", "relative_intensity": 10, "raman_active": true, "kinetic_energy": "O 84%", "motion": "stretches Ga–O"}, {"frequency_cm-1": 536, "symmetry": "A1 (∥ c)", "relative_intensity": 58, "raman_active": true, "kinetic_energy": "O 83%, Ga 17%", "motion": "stretches Ga–O"}, {"frequency_cm-1": 537, "symmetry": "A2", "relative_intensity": null, "raman_active": true, "kinetic_energy": "O 83%, Ga 16%", "motion": "stretches Ga–O"}, {"frequency_cm-1": 540, "symmetry": "A2", "relative_intensity": null, "raman_active": true, "kinetic_energy": "O 81%, Ga 17%", "motion": "stretches Ga–O"}, {"frequency_cm-1": 542, "symmetry": "A1 (∥ c)", "relative_intensity": 31, "raman_active": true, "kinetic_energy": "O 85%", "motion": "stretches Ga–O"}, {"frequency_cm-1": 550, "symmetry": "B1 (∥ a)", "relative_intensity": 32, "raman_active": true, "kinetic_energy": "O 81%, Ga 19%", "motion": "stretches Ga–O"}, {"frequency_cm-1": 551, "symmetry": "A1 (∥ c)", "relative_intensity": 12, "raman_active": true, "kinetic_energy": "O 81%, Ga 18%", "motion": "stretches Ga–O"}, {"frequency_cm-1": 555, "symmetry": "A2", "relative_intensity": null, "raman_active": true, "kinetic_energy": "O 84%, Ga 16%", "motion": "stretches Ga–O"}, {"frequency_cm-1": 557, "symmetry": "B2 (∥ b)", "relative_intensity": 2, "raman_active": true, "kinetic_energy": "O 85%, Ga 15%", "motion": "stretches Ga–O"}, {"frequency_cm-1": 561, "symmetry": "A2", "relative_intensity": null, "raman_active": true, "kinetic_energy": "O 86%", "motion": "stretches Ga–O"}, {"frequency_cm-1": 564, "symmetry": "B1 (∥ a)", "relative_intensity": 14, "raman_active": true, "kinetic_energy": "O 84%", "motion": "stretches Ga–O"}, {"frequency_cm-1": 574, "symmetry": "B2 (∥ b)", "relative_intensity": 18, "raman_active": true, "kinetic_energy": "O 87%", "motion": "stretches Ga–O"}, {"frequency_cm-1": 579, "symmetry": "B1 (∥ a)", "relative_intensity": 25, "raman_active": true, "kinetic_energy": "O 87%", "motion": "stretches Ga–O"}, {"frequency_cm-1": 580, "symmetry": "A1 (∥ c)", "relative_intensity": 19, "raman_active": true, "kinetic_energy": "O 88%", "motion": "stretches Ga–O"}, {"frequency_cm-1": 580, "symmetry": "B2 (∥ b)", "relative_intensity": 2, "raman_active": true, "kinetic_energy": "O 81%, Ga 19%", "motion": "stretches Ga–O"}, {"frequency_cm-1": 588, "symmetry": "A2", "relative_intensity": null, "raman_active": true, "kinetic_energy": "O 84%, Ga 15%", "motion": "stretches Ga–O"}, {"frequency_cm-1": 589, "symmetry": "A1 (∥ c)", "relative_intensity": 10, "raman_active": true, "kinetic_energy": "O 85%", "motion": "stretches Ga–O"}, {"frequency_cm-1": 603, "symmetry": "A2", "relative_intensity": null, "raman_active": true, "kinetic_energy": "O 85%", "motion": "stretches Ga–O"}, {"frequency_cm-1": 605, "symmetry": "B2 (∥ b)", "relative_intensity": 0, "raman_active": true, "kinetic_energy": "O 90%", "motion": "stretches Ga–O"}, {"frequency_cm-1": 610, "symmetry": "A1 (∥ c)", "relative_intensity": 58, "raman_active": true, "kinetic_energy": "O 91%", "motion": "stretches Ga–O"}, {"frequency_cm-1": 611, "symmetry": "B1 (∥ a)", "relative_intensity": 4, "raman_active": true, "kinetic_energy": "O 86%", "motion": "stretches Ga–O"}, {"frequency_cm-1": 617, "symmetry": "A2", "relative_intensity": null, "raman_active": true, "kinetic_energy": "O 82%, Ga 18%", "motion": "stretches Ga–O"}, {"frequency_cm-1": 617, "symmetry": "B1 (∥ a)", "relative_intensity": 0, "raman_active": true, "kinetic_energy": "O 90%", "motion": "stretches Ga–O"}, {"frequency_cm-1": 620, "symmetry": "B2 (∥ b)", "relative_intensity": 0, "raman_active": true, "kinetic_energy": "O 85%, Ga 15%", "motion": "stretches Ga–O"}, {"frequency_cm-1": 624, "symmetry": "A2", "relative_intensity": null, "raman_active": true, "kinetic_energy": "O 88%", "motion": "stretches Ga–O"}, {"frequency_cm-1": 626, "symmetry": "B2 (∥ b)", "relative_intensity": 0, "raman_active": true, "kinetic_energy": "O 84%, Ga 15%", "motion": "stretches Ga–O"}, {"frequency_cm-1": 627, "symmetry": "A1 (∥ c)", "relative_intensity": 37, "raman_active": true, "kinetic_energy": "O 89%", "motion": "stretches Ga–O"}, {"frequency_cm-1": 631, "symmetry": "B1 (∥ a)", "relative_intensity": 18, "raman_active": true, "kinetic_energy": "O 87%", "motion": "stretches Ga–O"}, {"frequency_cm-1": 638, "symmetry": "A1 (∥ c)", "relative_intensity": 4, "raman_active": true, "kinetic_energy": "O 88%", "motion": "stretches Ga–O"}, {"frequency_cm-1": 655, "symmetry": "B2 (∥ b)", "relative_intensity": 21, "raman_active": true, "kinetic_energy": "O 89%", "motion": "stretches Ga–O"}, {"frequency_cm-1": 659, "symmetry": "A2", "relative_intensity": null, "raman_active": true, "kinetic_energy": "O 87%", "motion": "stretches Ga–O"}, {"frequency_cm-1": 660, "symmetry": "B2 (∥ b)", "relative_intensity": 5, "raman_active": true, "kinetic_energy": "O 91%", "motion": "stretches Ga–O"}, {"frequency_cm-1": 661, "symmetry": "A1 (∥ c)", "relative_intensity": 0, "raman_active": true, "kinetic_energy": "O 92%", "motion": "stretches Ga–O"}, {"frequency_cm-1": 661, "symmetry": "B1 (∥ a)", "relative_intensity": 10, "raman_active": true, "kinetic_energy": "O 92%", "motion": "stretches Ga–O"}, {"frequency_cm-1": 672, "symmetry": "A2", "relative_intensity": null, "raman_active": true, "kinetic_energy": "O 89%", "motion": "stretches Ga–O"}, {"frequency_cm-1": 682, "symmetry": "B1 (∥ a)", "relative_intensity": 23, "raman_active": true, "kinetic_energy": "O 89%", "motion": "stretches Ga–O"}, {"frequency_cm-1": 682, "symmetry": "A1 (∥ c)", "relative_intensity": 0, "raman_active": true, "kinetic_energy": "O 90%", "motion": "stretches Ga–O"}, {"frequency_cm-1": 699, "symmetry": "B1 (∥ a)", "relative_intensity": 19, "raman_active": true, "kinetic_energy": "O 89%", "motion": "stretches Ga–O"}, {"frequency_cm-1": 711, "symmetry": "A2", "relative_intensity": null, "raman_active": true, "kinetic_energy": "O 92%", "motion": "stretches Ga–O"}, {"frequency_cm-1": 718, "symmetry": "A1 (∥ c)", "relative_intensity": 4, "raman_active": true, "kinetic_energy": "O 94%", "motion": "stretches Ga–O"}, {"frequency_cm-1": 718, "symmetry": "B1 (∥ a)", "relative_intensity": 0, "raman_active": true, "kinetic_energy": "O 93%", "motion": "stretches Ga–O"}, {"frequency_cm-1": 720, "symmetry": "B2 (∥ b)", "relative_intensity": 3, "raman_active": true, "kinetic_energy": "O 89%", "motion": "stretches Ga–O"}, {"frequency_cm-1": 730, "symmetry": "A2", "relative_intensity": null, "raman_active": true, "kinetic_energy": "O 92%", "motion": "stretches Ga–O"}, {"frequency_cm-1": 731, "symmetry": "B2 (∥ b)", "relative_intensity": 11, "raman_active": true, "kinetic_energy": "O 92%", "motion": "stretches Ga–O"}, {"frequency_cm-1": 746, "symmetry": "B2 (∥ b)", "relative_intensity": 0, "raman_active": true, "kinetic_energy": "O 94%", "motion": "stretches Ga–O"}, {"frequency_cm-1": 747, "symmetry": "A1 (∥ c)", "relative_intensity": 0, "raman_active": true, "kinetic_energy": "O 94%", "motion": "stretches Ga–O"}, {"frequency_cm-1": 753, "symmetry": "A2", "relative_intensity": null, "raman_active": true, "kinetic_energy": "O 93%", "motion": "stretches Ga–O"}, {"frequency_cm-1": 754, "symmetry": "B1 (∥ a)", "relative_intensity": 2, "raman_active": true, "kinetic_energy": "O 94%", "motion": "stretches Ga–O"}, {"frequency_cm-1": 755, "symmetry": "A1 (∥ c)", "relative_intensity": 6, "raman_active": true, "kinetic_energy": "O 95%", "motion": "stretches Ga–O"}, {"frequency_cm-1": 758, "symmetry": "A2", "relative_intensity": null, "raman_active": true, "kinetic_energy": "O 93%", "motion": "stretches Ga–O"}, {"frequency_cm-1": 762, "symmetry": "B2 (∥ b)", "relative_intensity": 31, "raman_active": true, "kinetic_energy": "O 94%", "motion": "stretches Ga–O"}, {"frequency_cm-1": 764, "symmetry": "B1 (∥ a)", "relative_intensity": 0, "raman_active": true, "kinetic_energy": "O 92%", "motion": "stretches Ga–O"}]}, "structure": {"cell": {"a": 10.329, "b": 7.727, "c": 9.133}, "sites": [["Ca", "4a", 0.1144, 0.0027, 0], ["Ca", "4a", 0.1796, 0.4933, 0.0482], ["Ga", "4a", 0.094, 0.6853, 0.6717], ["Ga", "4a", 0.1166, 0.2838, 0.6729], ["Ga", "4a", 0.129, 0.6917, 0.3448], ["Ga", "4a", 0.1517, 0.2399, 0.3458], ["O", "4a", 0.0314, 0.4764, 0.6081], ["O", "4a", 0.0423, 0.2404, 0.8529], ["O", "4a", 0.047, 0.1729, 0.1944], ["O", "4a", 0.0921, 0.1338, 0.5157], ["O", "4a", 0.1798, 0.6578, 0.8443], ["O", "4a", 0.1974, 0.4706, 0.3193], ["O", "4a", 0.2058, 0.7455, 0.5223], ["O", "4a", 0.2037, 0.7946, 0.1789]], "relaxed_in": "r²SCAN", "starting_structure": "a measured one from the Crystallography Open Database"}, "ground_state": {"method": "r²SCAN", "program": "dft", "energy_above_hull_meV_per_atom": 0, "magnetic_order": "none"}, "notes_on_the_results": {"notes": ["The second strongest line, at 516 cm⁻¹, is 92% as strong as the strongest, so a small error could make them change places.", "The Born charges, as means over directions and each element's atoms, are 2.44 for Ca, 2.69 for Ga and −1.95 for O. A line's dipole needn't follow from the mean Born charges, since their principal values run from −2.60 to −1.34 for O."]}, "run_times": {"this_property": ["r²SCAN DFPT Γ-point phonons, permittivity and Born charges with their ground state (56 atoms, 3×3×3 k-mesh, further k-points of its own for the field's response): 15 min on 16 vCPUs (Intel Xeon)."]}}